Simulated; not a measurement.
{"subject": "2H-WSe₂ with Te on 2.08% of the Se sites (6.7×10²⁰ cm⁻³)", "series": ["Dopants on 2.08% of the Se sites of 2H-WSe₂ (6.7×10²⁰ cm⁻³)", "Te on Se in 2H-WSe₂"], "host": {"name": "2H-WSe₂", "space_group": "P6_3/mmc", "conventional_vectors_ang": {"a": [3.3, 0.0, 0.0], "b": [-1.65, 2.858, 0.0], "c": [0.0, 0.0, 13.151]}, "about": "Its lattice was relaxed beforehand in our DFT code, with r²SCAN+rVV10. It's the bulk layered crystal, and not a monolayer. Where the cell has several layers, only one holds a dopant.", "conduction_edge_at": "0.54 of the way from Γ to K", "valence_edge_at": "Γ"}, "cell": {"about": "One neutral dopant in a periodic cell with the undoped lattice, so the dopants form an ordered array, all of them substitutional, with no pairs, clusters or compensating defects. It doesn't show whether so much can be dissolved, or how much of it would be active in a real sample. In particular, one neutral dopant can't form a negative DX centre by taking another's electron.", "formula": "W24Se47Te", "nearest_dopants_apart_ang": 11.4, "vectors_ang": [[-9.9, -5.716, 0.0], [-9.9, 5.716, 0.0], [0.0, 0.0, -13.151]]}, "structure": {"method": "r²SCAN+rVV10 in VASP 6.6.1 (our patched build), on a k-mesh of 3×3×3, through Γ, with our own optimiser. PBEsol first relaxed 6 starts with no symmetry in a cell of 72 atoms: the dopant on its site, with its neighbours moved out or in, with a bond broken in either of two ways, and shaken. r²SCAN+rVV10 then relaxed the lowest few there, each with the symmetry that it nearly had, and the best once more with no symmetry and a bond stretched. A form with less symmetry is taken only if it's lower by about 0.03 eV. In r²SCAN+rVV10, a dopant whose valence differs from the replaced atom's began with a moment, and unless one is given lost it, or was lower without it. A hybrid's own relaxation, which wasn't run, might trap a carrier that this leaves free.", "site": "Se site, beside 3 W", "point_group": "3m", "keeps_the_site's_symmetry": true, "dopant's_move_ang": 0.21, "bonds_ang": ["W 2.702", "W 2.702", "W 2.702"], "the_replaced_atom's_bonds_ang": ["W 2.533", "W 2.533", "W 2.533"], "atoms_near_the_dopant_ang": ["Te 0.000 0.000 0.000", "W -1.679 -0.969 1.882", "W 0.000 1.938 1.882", "W 1.679 -0.969 1.882", "Se -3.325 0.001 0.220", "Se 1.661 -2.880 0.220", "Se -1.661 -2.880 0.220", "Se 1.663 2.878 0.220", "Se -1.663 2.878 0.220", "Se 3.324 0.001 0.220", "Se 0.000 0.000 3.511", "Se -1.658 -0.957 -3.042", "Se 0.000 1.914 -3.042", "Se 1.658 -0.957 -3.042"]}, "lattice_strain": {"method": "r²SCAN+rVV10 in VASP 6.6.1 (our patched build): the doped cell's stress, less the undoped cell's and corrected for the plane waves' cutoff and the forces left on its atoms, over the host's stiffness. This is the strain that would free the cell, to first order, averaged over the dopant's orientations. It includes the free carriers' own effect. The bands below are at the undoped lattice, and the gap's further change is the undoped host's under this strain, in r²SCAN+rVV10.", "known_error": "Against measured lattices, for 17 dopants in Si, Ge, diamond, GaAs, GaSb and two oxides, the median error in the strain over the dopants' density was 0.25 Å³, or 9%, with every sign right, which passed our check. In those oxides, Nb's in SrTiO₃ was 1% too large, and Sn's in In₂O₃ 37% too small. It has no layered host.", "mean_linear_strain_percent": 0.205, "by_axis_percent": {"across c": 0.133, "along c": 0.349}, "linear_strain_over_the_dopants'_density_ang3": 3.05, "gap's_further_change_eV": 0.015}, "bands": {"method": "Each method is a self-consistent run in VASP 6.6.1 (our patched build) on the structure above, with a Gaussian smearing of 0.08 eV and no spin–orbit coupling. Our own script unfolds its orbitals by projecting them on the host's Bloch states. A doped cell's band edge is where most of the weight of the host's edge state has gone, so the dopant's own states may lie in the gap beyond it. Where the dopant splits degenerate states, an edge or valley is the mean of those that fold onto one k-point of the cell. Changes are from the same cell with no dopant, and an edge's own shift is against the mean potential at the cores of the host's atoms beyond the dopant's neighbours. A share on an atom is that of the weight within all the atoms' spheres. Carriers count as free where over half of their orbital (or 35%, if that gives a whole number of them) lies on the host's few states nearest the edge, or nearly all on its nearest dozen, and the edge itself holds some. Two filled orbitals that share one such state evenly count as one. The plane waves reach 330 eV, with the PAW files Se_GW, Te_GW and W_sv. The array folds host states near the conduction edge onto each other, and the dopant's self-consistent potential mixes them. The scattering potential is the root-mean-square matrix element between those that first become nearly level, about 0.01 eV from the edge and 0.64 Å⁻¹ apart, times the cell's volume. Where a second band is nearly level at the same wavevector, the mean includes the element with it too, which may be zero by symmetry. In the Born approximation the rate of scattering between them goes as its square. It isn't a mobility, and says nothing of scattering between other states. It's left out where the dopant mixes them strongly with further levels.", "known_error": "For 11 isovalent dopants in tetrahedral hosts and In₂O₃, HSE06's change of gap, with the lattice free, always had the measured sign, and a median error of 0.02 eV, or 18% (15 to 34% in the meta-GGAs). It missed our check on the differences between one host's dopants. In our tests on F in ZnO and Al in Si, a cutoff of 620 eV with finer grids moved the meta-GGAs' change of gap, Fermi level and mass by at most 1%. For Al in 54 atoms of Si, a finer k-mesh moved HSE06's by 3%, 1% and under 1%. The array's shape matters. For 147 dopants in two shapes of cell, scaled to one concentration, r²SCAN's change of gap differed by a median of 0.012 eV (28% of it), and for one in ten by over 0.04 eV, or more than its own size.", "HSE06, a screened hybrid": {"k_mesh": "2×2×2, shifted off Γ", "spin": "It was run without spin.", "outcome": "It gives no free carriers.", "undoped_gap_eV": 1.497, "gap_change_eV": -0.019, "conduction_edge": {"shift_eV": -0.016, "weight_kept_percent": 99, "on_the_dopant_percent": 1.5}, "valence_edge": {"shift_eV": 0.003, "weight_kept_percent": 100, "on_the_dopant_percent": 0.7}, "gap_between_the_cell's_filled_and_empty_bands_at_the_k_points_run_eV": 1.472, "next_valleys": [{"band": "conduction", "at": "0.25 of the way from K to H", "from_the_edge_when_undoped_eV": 0.256, "change_eV": 0.03}, {"band": "valence", "at": "K", "from_the_edge_when_undoped_eV": 0.19, "change_eV": -0.009}], "conduction_band_at_the_level_that_one_electron_for_each_dopant_would_reach": {"slope_over_the_undoped_band's": 1.0, "with_only_the_seven_nearest_put_down_to_the_array": 1.0, "with_the_array's_own_slowing": 1.0, "weight_kept_percent": 98, "on_the_dopant_percent": 1.2, "mostly_in_its_shell": "p", "on_the_replaced_atom_when_undoped_percent": 0.5}, "scattering_potential_for_electrons_eV_ang3": 16.0}, "r²SCAN, a meta-GGA": {"k_mesh": "5×5×5, through Γ", "spin": "It was run without spin.", "outcome": "It gives no free carriers.", "undoped_gap_eV": 1.136, "gap_change_eV": -0.015, "conduction_edge": {"shift_eV": -0.013, "weight_kept_percent": 99, "on_the_dopant_percent": 1.4}, "valence_edge": {"shift_eV": 0.002, "weight_kept_percent": 100, "on_the_dopant_percent": 0.6}, "gap_between_the_cell's_filled_and_empty_bands_at_the_k_points_run_eV": 1.116, "next_valleys": [{"band": "conduction", "at": "0.25 of the way from K to H", "from_the_edge_when_undoped_eV": 0.255, "change_eV": 0.026}, {"band": "valence", "at": "K", "from_the_edge_when_undoped_eV": 0.225, "change_eV": -0.01}], "conduction_band_at_the_level_that_one_electron_for_each_dopant_would_reach": {"slope_over_the_undoped_band's": 1.0, "with_only_the_seven_nearest_put_down_to_the_array": 1.0, "with_the_array's_own_slowing": 1.0, "weight_kept_percent": 98, "on_the_dopant_percent": 1.1, "mostly_in_its_shell": "p", "on_the_replaced_atom_when_undoped_percent": 0.5}, "scattering_potential_for_electrons_eV_ang3": 15.0}, "TASK, a meta-GGA made for band gaps": {"k_mesh": "5×5×5, through Γ", "spin": "It was run without spin.", "outcome": "It gives no free carriers.", "undoped_gap_eV": 1.395, "gap_change_eV": -0.018, "conduction_edge": {"shift_eV": -0.016, "weight_kept_percent": 99, "on_the_dopant_percent": 1.3}, "valence_edge": {"shift_eV": 0.003, "weight_kept_percent": 100, "on_the_dopant_percent": 0.6}, "gap_between_the_cell's_filled_and_empty_bands_at_the_k_points_run_eV": 1.372, "next_valleys": [{"band": "conduction", "at": "0.25 of the way from K to H", "from_the_edge_when_undoped_eV": 0.096, "change_eV": 0.032}, {"band": "valence", "at": "K", "from_the_edge_when_undoped_eV": 0.222, "change_eV": -0.01}], "conduction_band_at_the_level_that_one_electron_for_each_dopant_would_reach": {"slope_over_the_undoped_band's": 1.0, "with_only_the_seven_nearest_put_down_to_the_array": 1.0, "with_the_array's_own_slowing": 1.0, "weight_kept_percent": 98, "on_the_dopant_percent": 1.2, "mostly_in_its_shell": "p", "on_the_replaced_atom_when_undoped_percent": 0.5}, "scattering_potential_for_electrons_eV_ang3": 14.0}, "LAK, a meta-GGA made for gaps and bonding": {"k_mesh": "5×5×5, through Γ", "spin": "It was run without spin.", "outcome": "It gives no free carriers.", "undoped_gap_eV": 1.201, "gap_change_eV": -0.013, "conduction_edge": {"shift_eV": -0.012, "weight_kept_percent": 99, "on_the_dopant_percent": 1.2}, "valence_edge": {"shift_eV": 0.001, "weight_kept_percent": 100, "on_the_dopant_percent": 0.6}, "gap_between_the_cell's_filled_and_empty_bands_at_the_k_points_run_eV": 1.183, "next_valleys": [{"band": "conduction", "at": "0.25 of the way from K to H", "from_the_edge_when_undoped_eV": 0.262, "change_eV": 0.026}, {"band": "valence", "at": "K", "from_the_edge_when_undoped_eV": 0.222, "change_eV": -0.012}], "conduction_band_at_the_level_that_one_electron_for_each_dopant_would_reach": {"slope_over_the_undoped_band's": 1.0, "with_only_the_seven_nearest_put_down_to_the_array": 1.0, "with_the_array's_own_slowing": 1.0, "weight_kept_percent": 99, "on_the_dopant_percent": 1.1, "mostly_in_its_shell": "p", "on_the_replaced_atom_when_undoped_percent": 0.5}, "scattering_potential_for_electrons_eV_ang3": 15.0}, "agreement": "The methods agree on the number of free carriers. At the undoped lattice the gap narrows in HSE06, r²SCAN, TASK and LAK."}, "run_times": ["PBEsol relaxation of a doped cell in VASP, 6 runs (72 atoms): 414 to 870 s each on 8 vCPUs (Intel Xeon).", "r²SCAN+rVV10 relaxation of a doped cell in VASP, 2 runs (72 atoms): 999 to 1,546 s each on 32 vCPUs (AMD EPYC, Intel Xeon).", "r²SCAN+rVV10 stress of the doped cell in VASP (72 atoms): 1,821 s on 32 vCPUs (AMD EPYC).", "r²SCAN+rVV10 stress of the undoped cell in VASP (72 atoms): 1,386 s on 32 vCPUs (AMD EPYC).", "r²SCAN bands of the doped cell in VASP (72 atoms): 1,365 s on 32 vCPUs (AMD EPYC).", "r²SCAN bands of the undoped cell in VASP (72 atoms): 842 s on 32 vCPUs (AMD EPYC).", "TASK bands of the doped cell in VASP (72 atoms): 1,117 s on 32 vCPUs (AMD EPYC).", "TASK bands of the undoped cell in VASP (72 atoms): 864 s on 32 vCPUs (AMD EPYC).", "LAK bands of the doped cell in VASP (72 atoms): 1,278 s on 32 vCPUs (AMD EPYC).", "LAK bands of the undoped cell in VASP (72 atoms): 1,187 s on 32 vCPUs (AMD EPYC).", "HSE06 bands of the doped cell in VASP (72 atoms): 5,466 s on 32 vCPUs (Intel Xeon).", "HSE06 bands of the undoped cell in VASP (72 atoms): 7,902 s on 32 vCPUs (AMD EPYC)."]}